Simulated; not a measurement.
{"formula": "WOCl4", "space_group": "I4", "property": "the optical frequencies, with the atoms that move in each", "method": {"name": "lattice dynamics at Γ, starting from the crystal as relaxed in LDA", "program": "our DFT code", "run_in": "LDA", "as_run": ["Our DFT code calculated the vibrations at Γ by perturbation theory in LDA, for the relaxed crystal."], "in_general": "The harmonic frequencies at the zone centre of the primitive cell are calculated in the ground state's own method and magnetic order, for a metal or an insulator. They leave out the longitudinal shift, anharmonicity and the rest of the zone, so they can't show that a crystal is stable. Against 15 or more crystals' measurements, r²SCAN's and HSE06's highest frequency was typically 2 or 3% off, more if soft. Our DFT code gives the force constants, or VASP the forces on displaced atoms, from which our own scripts take them. The scripts impose the crystal's symmetry and the acoustic sum rule, and find the modes."}, "notes": ["Our DFT code calculated the vibrations at Γ by perturbation theory in LDA, for the relaxed crystal."], "values": {"lowest_optical_vibration_at_Γ_in_cm⁻¹": 89, "highest_vibration_at_Γ_without_the_longitudinal_shift_in_cm⁻¹": 757}, "structure": {"cell": {"a": 8.16, "c": 3.815}, "sites": [["W", "2a", 0, 0, 0], ["O", "2a", 0, 0, 0.4598], ["Cl", "8c", 0.075, 0.7327, 0.9379]], "relaxed_in": "LDA", "starting_structure": "a measured one from the Crystallography Open Database"}, "notes_on_the_results": {"notes": ["Optical vibrations at Γ in cm⁻¹, each with the element that has the largest share of its kinetic energy: 89 (100% Cl), 110 (100% Cl), 130 (×2, 90% Cl), 140 (×2, 88% Cl), 145 (59% Cl), 209 (100% Cl), 330 (100% Cl), 332 (×2, 52% O), 365 (×2, 58% Cl), 396 (99% Cl), 757 (95% O). In a polar crystal these are the transverse frequencies.", "Each element's frequency in cm⁻¹, if one of its atoms moved in every primitive cell, all in step, with the other atoms held, as a root mean square over sites and directions: W 190, O 504 and Cl 226. That leaves out the forces between an atom and its own copies, the nearest 3.8 Å away, so an atom that moved alone could be far faster. The root mean square of all the frequencies at Γ, with the three acoustic ones as zero, is 287 cm⁻¹."]}, "run_times": {"this_calculation": ["Our DFT code, LDA DFPT Γ-point phonons with their ground state (6 atoms, 160 k-points): 21 s on 16 vCPUs (Intel Xeon)."]}}